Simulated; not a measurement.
{"title": "A matched pair for the selective deposition of HfO₂: HfCp(NMe₂)₃, with BuNH₂ as the inhibitor, on Cu(111) and on HfO₂", "precursor": "HfCp(NMe₂)₃ [(cyclopentadienyl)tris(dimethylamido)hafnium]", "inhibitor": "BuNH₂ [butylamine]", "co-reactant": "H₂O [water]", "series": ["Selective deposition: HfCp(NMe₂)₃ [(cyclopentadienyl)tris(dimethylamido)hafnium], after each inhibitor, on two surfaces. The first is bare Cu(111), and the second is amorphous HfO₂ with 6.7 OH per nm²"], "method": "Plane-wave PAW DFT, on periodic slabs. Learned potentials quenched any glass and proposed the poses and paths, and r²SCAN+rVV10 refined the lowest, so it gives the structures, bond lengths and charges. The other functionals' energies are single points on those structures, with hybrids only where the slab has a gap. A lower pose or path may exist, and only a few sorts of first reaction were searched. On a layer those were up to three sorts at what is left of the surface, and one attack on the inhibitor.", "known_errors": "Such calculations failed our test of whether they predict a measured selectivity. A kinetic rule, which we fixed beforehand, turned their energies into a call of growth on one surface, on the other, or with no selectivity. It was right for 22 of 50 published cases (44%), where always saying “no selectivity” is right for 25. Of the 25 selective cases it got 6 and had 3 backwards, and it called 9 of the other 25 selective. Where all the functionals agreed it was right for 19 of 38. On 24 further cases it got 11, as does that same guess. This tests the slabs, the energies and that rule together, and says nothing of any one energy's accuracy. The simpler comparisons of rates that are given here weren't tested themselves, and neither they nor the methods' agreement should be read as a forecast of whether or where a film grows. Each surface is one small, ideal patch, which is taken to stay as it is. A rate is that of the most reactive site that was found, however scarce, so a face with few such sites can seem as reactive as one with many. Steps, grain boundaries, dirt, later reactions, the precursor's decomposition in the gas and the growth of nuclei are left out, so a ratio of first steps' rates isn't a film's selectivity. This method's transition states missed our check against measurements: r²SCAN+rVV10 put 18 of 19, mostly of small molecules on silicon and metals, lower against the gas than experiments do, and was off by 0.38 eV on average (76% of their mean size, or 3.7 decades in a rate at 250 °C), and rev-vdW-DF2 by 0.30 eV (59%). A second check judged r²SCAN+rVV10's mean errors by pass marks that we fixed beforehand. Its measurements are mostly of small molecules, and its desorptions mostly of weakly bound ones, near 200 K. The 55 free-energy barriers to desorption from metals were 22% off, mostly too high, which passes, but is no better than guessing one value for all (rev-vdW-DF2 was 30% off, mostly too low, and misses). Without Au and Ag r²SCAN+rVV10's error is 32%, which would miss. The 31 on bare oxides and graphite were 18% off, which passes (rev-vdW-DF2 was 29% off, and misses). The 20 prefactors of desorption were 1.5 decades off, mostly too high, which only just passes, but is no better than guessing one value for all. The 16 free-energy barriers to a first reaction on metals were 26% off, mostly too low, which misses (rev-vdW-DF2 was 26% off, mostly too low, and misses). The 14 free-energy barriers to a layer's decomposition on metals were 51% off, mostly too high, which misses, and is no better than guessing one value for all (rev-vdW-DF2 was 50% off, and misses). The worst was four times too high, in a perfect layer that left its fragments no free site, and 3 more layers gave no value. The 10 chances that a precursor reacts at a collision were 4.2 decades off, too high in 8, which misses, and is no better than guessing one value for all (rev-vdW-DF2 was 4.0 decades off, too high in 8, and misses). About half of those references are our estimates from the dose that saturates a face, whereas the calculation is for its best site. The 12 chances that H₂ or CH₄ reacts at a collision with a metal were 1.6 decades off, too high in 12, which passes (rev-vdW-DF2 was 1.0 decades off, too high in 10, and passes). The 43 full layers' densities were 27% off, which misses. On metals the outcome was right for 42 of 43 molecules that react on heating, and 18 of 27 that leave whole, which misses. Another 5 of its slowest cases hadn't ended. No rate was checked for a precursor of Mo, Ru or Hf, on a native oxide, or for any precursor on a layer.", "definitions": "Energies are electronic ones, in eV, with no zero-point term. A binding energy, a top and a reaction energy count from the surface and the molecule apart, and are negative where they lie lower. A reaction's top is its highest saddle, or what stands in for one, and its products may lie higher still. Its barrier is that top above the whole molecule's bound state, as it's given. No barrier was searched between that state and the gas or a path's start, so the desorption barrier is taken as the binding's size. A reaction's values are those of the site where its path was followed, and its product may lie lower at another. A table of the fastest reaction's rates takes each method's own fastest at each temperature. But on a layer each reaction's way in from the gas was followed too, and gives the top where it's the harder step. A layer's loss counts from the intact layer, with any co-reactant apart. It's that of one of the better-held molecules, so a weaker one may go sooner, and the last ones later. A method that has no value for it is given r²SCAN+rVV10's in the fates. Those and the uptakes are a freshly dosed layer's, before any co-reactant. A star marks what is bound to the surface, and ·H a molecule or ligand that has taken up a hydrogen.", "rates": {"about": "Rates are by transition-state theory, from each named method's energies on r²SCAN+rVV10's structures, with a value for each temperature. The spread is the range of the methods' logarithms. rev-vdW-DF2 and optB88-vdW are close kin, so their agreement shows little. Gases are ideal, with their translation, rigid rotation, symmetry number and spin. Calculated vibrations are r²SCAN+rVV10's harmonic ones, of the whole molecule and of the surface's light atoms that it engages. A small imaginary one counts as real, and any under 50 cm⁻¹ is raised to that. Estimated vibrations come from a rule of ours, which turns a gas's rigid motions into soft vibrations and is fitted to calculated ones, so their prefactors are only typical ones. On 919 calculated states, most of them outside that fit, it misses the free energy's thermal part by 12% on average (about 13-fold in a rate at 280 °C), and by far more with bulky ligands, so it's shifted to match a like calculated state where there is one. For a bulky precursor that is bonded or reacting on an insulator's layer, that shift instead comes from fits of ours to how tightly its structure is held, made on about 4,000 calculated states. With each face left out in turn, they miss those states' thermal part by 5% on average (about threefold in a rate at 250 °C). They're less sure in the most crowded states, and at a top that is no saddle. On a conductor's layer the same fits are used, and are less sure, since they were made on insulators. They're corrected there by half of their mean miss on the clean face, for that precursor or else for others. Every site is taken to cover 0.2 nm², to match the calculated one, to ignore its neighbours and to trap each molecule that strikes it while it's empty. Desorption follows from that by detailed balance. “At once” marks a constant over kT/h, about 10¹³ s⁻¹, where this theory fails and no spread is given. A reaction's rate is how fast an unreacted site is converted for good, if that were its only reaction. A product can fall back until its by-product leaves, or until a further step uses it up, which is assumed to take a second. Only the time that a site spends unreacted is counted, so a rate can exceed that step's. A layer's group that leaves as a molecule counts as lost only once it's in the gas. An H atom that splits off an arriving molecule on a metal is assumed not to return. The rate includes the wait for a molecule, so it can't exceed the collisions, and methods that all reach that limit may still differ on the barrier. Tunnelling, other conformers and a weakly bound molecule's free gliding are left out, so the spread isn't the whole error. These are single steps on an ideal face, and not rates of growth.", "celsius": [150, 250, 350], "pressures_Pa": {"precursor": 10, "inhibitor": 100, "co-reactant": 100}}, "surfaces": {"Cu(111)": {"is": "bare Cu(111)", "work_function_eV": {"r²SCAN+rVV10": 4.93}}, "HfO₂": {"is": "amorphous HfO₂ with 6.7 OH per nm²", "note": "This is one patch of 1.2 nm² of one glass, whose sites differ from each other and from other patches'.", "slab's_band_edges_from_the_vacuum_eV": {"r²SCAN+rVV10": {"highest_filled": -5.69, "lowest_empty": -1.4}, "HSE06-D3(BJ)": {"highest_filled": -6.39, "lowest_empty": -1.07}}}}, "precursor_on_the_clean_surfaces": {"Cu(111)": {"cell": "0.88 nm², 64 atoms before the gas, 4×4 k-points and 510 eV", "doubts": ["Some of these results are doubtful; see the notes after them."], "whole_molecule": {"held_by": "3 bonds between its N and the face's Cu and 3 bonds between its Hf and the face's Cu", "shortest_distances_Å": {"its N to the face's Cu": 2.24, "its Hf to the face's Cu": 3.09}, "its_most_stretched_bond": "Hf–N, by 4%", "bader_charge_of_the_bound_molecule_e": 0.0, "binding_energy_eV": {"r²SCAN+rVV10": -1.37, "rev-vdW-DF2": -0.8, "optB88-vdW": -1.01, "spread": "0.57 eV (42%)"}, "vibrations": "calculated", "desorption": {"log10_prefactor_per_second_at_250_C": 21.4, "log10_rate_constant_per_second": {"r²SCAN+rVV10": [5.9, 8.9, 10.8], "rev-vdW-DF2": [12.6, "at once", "at once"], "optB88-vdW": [10.1, 12.3, "at once"], "spread": [6.7, null, null]}}}, "fastest_reaction_by_r²SCAN+rVV10_at_250_C": {"equation": "HfCp(NMe₂)₃ → C₁₁H₂₂HfN₃* + H*, by C–H scission", "doubts": ["Some of these results are doubtful; see the notes after them."], "sort": "scission of one of its C–H bonds", "lengths_at_its_top_Å": {"C–H, parting": 1.83}, "bader_charge_of_the_gas's_atoms_at_its_end_e": 0.03, "reaction_energy_eV": {"r²SCAN+rVV10": -0.87, "rev-vdW-DF2": -0.5, "optB88-vdW": -0.7, "spread": "0.37 eV (43%)"}, "vibrations": "calculated", "log10_prefactor_per_second_at_250_C": 15.0, "notes_on_the_results": {"doubts": ["By r²SCAN+rVV10 at 250 °C its H could return within a second, so its rate holds only if that H is carried off."]}}, "other_reactions": [{"equation": "HfCp(NMe₂)₃ → Hf(C₅H₅)(NMe₂)₂* + NMe₂*", "doubts": ["Some of these results are doubtful; see the notes after them."], "notes_on_the_results": {"doubts": ["At 250 °C its product mostly falls back.", "On its path the molecule comes near its periodic image, so the values include that contact."]}}, {"equation": "HfCp(NMe₂)₃ → Hf(NMe₂)₃* + C₅H₅*", "doubts": ["Some of these results are doubtful; see the notes after them."], "r²SCAN+rVV10": {"reaction_energy_eV": -1.75}, "notes_on_the_results": {"doubts": ["Another proposed path, which might be lower, came to nothing in DFT.", "On its path the molecule comes near its periodic image, so the values include that contact.", "Its reaction energy is that of a lower form of the product, to which no way was calculated."]}}], "notes_on_the_results": {"doubts": ["The bound molecule comes within 2.3 Å of its periodic image, so its energy includes that contact."]}}, "HfO₂": {"doubts": ["Some of these results are doubtful; see the notes after them."], "whole_molecule": {"held_by": "1 bond between its Hf and the face's O, 1 bond between its N and the face's Hf and 1 hydrogen bond between its N and the face's H", "shortest_distances_Å": {"its Hf to the face's O": 2.12, "its N to the face's Hf": 2.43, "its N to the face's H": 1.7}, "its_most_stretched_bond": "Hf–N, by 14%", "bader_charge_of_the_bound_molecule_e": 0.07, "binding_energy_eV": {"r²SCAN+rVV10": -1.75, "rev-vdW-DF2": -1.42, "optB88-vdW": -1.76, "HSE06-D3(BJ)": -1.78, "ωB97M-V": -1.88, "spread": "0.46 eV (26%)"}, "vibrations": "calculated"}, "fastest_reaction_by_r²SCAN+rVV10_at_250_C": {"equation": "O–H* + HfCp(NMe₂)₃ → O–Hf(C₅H₅)(NMe₂)₂* + HNMe₂", "doubts": ["Some of these results are doubtful; see the notes after them."], "sort": "exchange of its NMe₂ with the face's O–H", "lengths_at_its_top_Å": {"O–H, parting": 1.12, "H–N, forming": 1.45, "Hf–O, forming": 2.11}, "reaction_energy_with_the_by_product_in_the_gas_eV": {"r²SCAN+rVV10": -1.68, "rev-vdW-DF2": -1.4, "optB88-vdW": -1.63, "HSE06-D3(BJ)": -1.87, "ωB97M-V": -1.83, "spread": "0.47 eV (28%)"}, "the_same_with_the_product_settled_to_a_lower_form_which_the_rates_do_not_use_eV": {"r²SCAN+rVV10": -1.89, "rev-vdW-DF2": -1.62, "optB88-vdW": -1.85, "HSE06-D3(BJ)": -2.09, "ωB97M-V": -2.02, "spread": "0.47 eV (25%)"}, "desorption_barrier_of_the_by_product_eV": {"r²SCAN+rVV10": 0.79, "rev-vdW-DF2": 0.63, "optB88-vdW": 0.79, "HSE06-D3(BJ)": 0.6, "ωB97M-V": 0.87, "spread": "0.27 eV (34%)"}, "vibrations": "calculated", "log10_prefactor_per_second_at_250_C": 12.5, "notes_on_the_results": {"doubts": ["Another proposed path, which might be lower, came to nothing in DFT."]}}, "other_reactions": [{"equation": "HfCp(NMe₂)₃ → Hf(C₅H₅)(NMe₂)₂* + NMe₂*", "doubts": ["Some of these results are doubtful; see the notes after them."], "r²SCAN+rVV10": {"reaction_energy_eV": -1.46}, "notes_on_the_results": {"doubts": ["No barrier was found.", "At 250 °C its product mostly falls back.", "Its path starts from a shallow minimum 1.08 eV above the bound molecule in r²SCAN+rVV10, so a molecule that has settled needs at least that much.", "On its path the molecule comes near its periodic image, so the values include that contact.", "Its reaction energy is that of a lower form of the product, to which no way was calculated."]}}, {"equation": "O–H* + HfCp(NMe₂)₃ → O–Hf(NMe₂)₃* + CpH", "doubts": ["Some of these results are doubtful; see the notes after them."], "r²SCAN+rVV10": {"reaction_energy_with_the_by_product_in_the_gas_eV": -0.36, "the_same_with_the_product_settled_to_a_lower_form_which_the_rates_do_not_use_eV": -1.19}, "notes_on_the_results": {"doubts": ["On its path the molecule comes near its periodic image, so the values include that contact."]}}], "notes_on_the_results": {"doubts": ["The face has rearranged under the bound molecule, in that 1 of its Hf–O bonds parted. The binding includes that, and no barrier to it was searched for."]}}}, "inhibitor_on_the_clean_surfaces": {"Cu(111)": {"cell": "0.88 nm², 64 atoms before the gas, 4×4 k-points and 510 eV", "whole_molecule": {"held_by": "1 bond between its N and the face's Cu", "shortest_distances_Å": {"its N to the face's Cu": 2.1}, "bader_charge_of_the_bound_molecule_e": 0.06, "binding_energy_eV": {"r²SCAN+rVV10": -1.23, "rev-vdW-DF2": -1.0, "optB88-vdW": -1.09, "spread": "0.23 eV (19%)"}, "vibrations": "calculated", "desorption": {"log10_prefactor_per_second_at_250_C": 17.4, "log10_rate_constant_per_second": {"r²SCAN+rVV10": [3.8, 6.5, 8.2], "rev-vdW-DF2": [6.6, 8.7, 10.1], "optB88-vdW": [5.5, 7.8, 9.3], "spread": [2.8, 2.2, 1.9]}}}, "fastest_reaction_by_r²SCAN+rVV10_at_250_C": {"equation": "BuNH₂ → C₄H₁₀N* + H*, by C–H scission", "doubts": ["Some of these results are doubtful; see the notes after them."], "sort": "scission of one of its C–H bonds", "lengths_at_its_top_Å": {"C–H, parting": 2.03}, "bader_charge_of_the_gas's_atoms_at_its_end_e": -0.55, "reaction_energy_eV": {"r²SCAN+rVV10": -0.38, "rev-vdW-DF2": 0.02, "optB88-vdW": 0.02, "spread": "0.40 eV (105%)"}, "vibrations": "calculated", "log10_prefactor_per_second_at_250_C": 13.5, "notes_on_the_results": {"doubts": ["By r²SCAN+rVV10 at 250 °C its H could return within a second, so its rate holds only if that H is carried off.", "Its reaction energy is that of a lower form of the product, to which no way was calculated."]}}, "other_reactions": [{"equation": "BuNH₂ → C₄H₁₀N* + H*, by N–H scission", "doubts": ["Some of these results are doubtful; see the notes after them."], "r²SCAN+rVV10": {"reaction_energy_eV": -0.77}, "notes_on_the_results": {"doubts": ["Its reaction energy is that of a lower form of the product, to which no way was calculated."]}}]}, "HfO₂": {"whole_molecule": {"held_by": "1 bond between its N and the face's Hf", "shortest_distances_Å": {"its N to the face's Hf": 2.44}, "bader_charge_of_the_bound_molecule_e": 0.06, "binding_energy_eV": {"r²SCAN+rVV10": -1.5, "optB88-vdW": -1.52, "HSE06-D3(BJ)": -1.57, "ωB97M-V": -1.57}, "vibrations": "calculated", "desorption": {"log10_prefactor_per_second_at_250_C": 18.2, "log10_rate_constant_per_second": {"r²SCAN+rVV10": [1.8, 5.0, 7.1], "rev-vdW-DF2": [4.2, 6.9, 8.7], "optB88-vdW": [1.7, 4.8, 7.0], "HSE06-D3(BJ)": [1.0, 4.3, 6.5], "ωB97M-V": [1.0, 4.3, 6.5], "spread": [3.2, 2.6, 2.2]}}}, "fastest_reaction_by_r²SCAN+rVV10_at_250_C": {"equation": "OH* + BuNH₂ → C₄H₁₀N* + H₂O", "sort": "condensation of its N–H with the face's O–H group", "lengths_at_its_top_Å": {"N–H, parting": 1.61, "H–O, forming": 1.03, "Hf–N, forming": 2.12}, "desorption_barrier_of_the_by_product_eV": {"r²SCAN+rVV10": 0.91, "rev-vdW-DF2": 0.83, "optB88-vdW": 0.86, "HSE06-D3(BJ)": 0.86, "ωB97M-V": 0.76, "spread": "0.15 eV (16%)"}, "vibrations": "calculated", "log10_prefactor_per_second_at_250_C": 12.8}, "other_reactions": [{"equation": "BuNH₂ → C₄H₁₀N* + H*, by N–H scission", "doubts": ["Some of these results are doubtful; see the notes after them."], "r²SCAN+rVV10": {"reaction_energy_eV": -0.37}, "notes_on_the_results": {"doubts": ["At 250 °C its product mostly falls back.", "Another proposed path, which might be lower, came to nothing in DFT."]}}]}}, "inhibitor_layers": {"Cu(111)": {"form": "a layer of C₄H₁₀N from BuNH₂, held by N–Cu bonds (BuNH₂ → C₄H₁₀N* + ½ H₂)", "molecules_in_the_cell": 9, "molecules_per_nm2": 6.1, "height_Å": 7.5, "bonds_to_the_face": {"N–Cu": {"for_each_molecule": 2.0, "mean_Å": 1.99}}, "share_of_the_face_hidden_from_above": 0.98, "widest_opening_from_above_Å": 0.4, "widest_opening_with_one_missing_Å": 3.3, "energy_of_adding_the_first_eV": {"r²SCAN+rVV10": -0.4, "rev-vdW-DF2": -0.15, "optB88-vdW": -0.24, "spread": "0.25 eV (62%)"}, "loss_by_heat": {"equation": "C₄H₁₀N* → C₄H₉N + H*", "reaction_energy_with_the_by_product_in_the_gas_eV": {"r²SCAN+rVV10": 1.55, "rev-vdW-DF2": 1.33, "optB88-vdW": 1.6, "spread": "0.27 eV (17%)"}, "vibrations": "calculated", "log10_rate_per_molecule_per_second": {"r²SCAN+rVV10": [1.4, 3.7, 5.2], "rev-vdW-DF2": [1.8, 4.0, 5.5], "optB88-vdW": [1.1, 3.5, 5.1], "spread": [0.7, 0.5, 0.4]}}, "loss_by_H₂O": {"equation": "C₄H₁₀N* + H₂O → BuNH₂ + OH*", "doubts": ["Where a top has no imaginary vibration, its softest one is taken as the reaction's.", "Some of these results are doubtful; see the notes after them."], "reaction_energy_with_the_by_product_in_the_gas_eV": {"r²SCAN+rVV10": 0.33, "rev-vdW-DF2": 0.31, "optB88-vdW": 0.5, "spread": "0.19 eV (58%)"}, "vibrations": "calculated", "log10_rate_per_molecule_per_second": {"r²SCAN+rVV10": [-2.1, -1.4, -1.0], "rev-vdW-DF2": [-3.6, -2.6, -2.0], "optB88-vdW": [-3.1, -2.3, -1.6], "spread": [1.5, 1.2, 1.0]}, "notes_on_the_results": {"doubts": ["Its top has no imaginary vibration among the atoms that were moved, so it's very flat, or needs more of the face to move.", "This is of H₂O's binding. No bound state of the whole molecule was found."]}}, "notes_on_the_results": {"doubts": ["At 200 °C, with the inhibitor at 100 Pa and what it gives off at 0.1 Pa, this layer's free energy is about 1.3 eV a cell above that of the clean face, by r²SCAN+rVV10 and a lone molecule's thermal terms. So it would fill only with more of the inhibitor, or less of that gas."]}}, "HfO₂": {"form": "a layer of C₄H₁₀N from BuNH₂, held by N–Hf bonds, in place of some of the face's OH (BuNH₂ + OH* → C₄H₁₀N* + H₂O)", "molecules_in_the_cell": 5, "molecules_per_nm2": 4.2, "height_Å": 4.2, "bonds_to_the_face": {"N–Hf": {"for_each_molecule": 1.6, "mean_Å": 2.25}}, "share_of_the_face_hidden_from_above": 0.94, "widest_opening_from_above_Å": 1.4, "widest_opening_with_one_missing_Å": 3.1, "face's_protons_left_in_the_cell": {"O–H": 3}, "energy_of_adding_the_first_eV": {"r²SCAN+rVV10": 0.34, "rev-vdW-DF2": 0.33, "optB88-vdW": 0.24, "HSE06-D3(BJ)": 0.18, "ωB97M-V": 0.29, "spread": "0.16 eV (47%)"}, "loss_by_heat": {"equation": "C₄H₁₀N* + H* → BuNH₂", "reaction_energy_with_the_by_product_in_the_gas_eV": {"r²SCAN+rVV10": 1.07, "rev-vdW-DF2": 0.91, "optB88-vdW": 1.15, "HSE06-D3(BJ)": 1.03, "ωB97M-V": 1.19, "spread": "0.28 eV (26%)"}, "vibrations": "calculated", "log10_rate_per_molecule_per_second": {"r²SCAN+rVV10": [5.1, 6.6, 7.5], "rev-vdW-DF2": [5.8, 7.1, 7.9], "optB88-vdW": [4.7, 6.6, 7.6], "HSE06-D3(BJ)": [5.2, 6.7, 7.6], "ωB97M-V": [3.8, 6.7]}}, "loss_by_H₂O": {"equation": "C₄H₁₀N* + H₂O → BuNH₂ + OH*", "doubts": ["Where a top has no imaginary vibration, its softest one is taken as the reaction's.", "Some of these results are doubtful; see the notes after them."], "reaction_energy_with_the_by_product_in_the_gas_eV": {"r²SCAN+rVV10": -0.13, "rev-vdW-DF2": -0.15, "optB88-vdW": 0.03, "HSE06-D3(BJ)": -0.02, "ωB97M-V": 0.0, "spread": "0.18 eV (138%)"}, "vibrations": "calculated", "log10_rate_per_molecule_per_second": {"r²SCAN+rVV10": [-0.3, 0.0, 0.3], "rev-vdW-DF2": [-1.2, -0.7, -0.3], "optB88-vdW": [-1.0, -0.6, -0.2], "HSE06-D3(BJ)": [-1.7, -1.1, -0.7], "ωB97M-V": [-2.2, -1.5, -1.0], "spread": [1.9, 1.5]}, "notes_on_the_results": {"doubts": ["Another proposed path, which might be lower, came to nothing in DFT.", "A stretch of its way has no located saddle, and a higher one may lie there.", "Its top has no imaginary vibration among the atoms that were moved, so it's very flat, or needs more of the face to move."]}}, "notes_on_the_results": {"doubts": ["At 200 °C, with the inhibitor at 100 Pa and what it gives off at 0.1 Pa, this layer's free energy is about 1.1 eV a cell above that of the clean face, by r²SCAN+rVV10 and a lone molecule's thermal terms. So it would fill only with more of the inhibitor, or less of that gas."]}}}, "precursor_on_a_full_layer": {"Cu(111)": {"note": "These take the layer as given, though r²SCAN+rVV10 doesn't show it to stay at 150 or 250 or 350 °C.", "not_searched": ["The clean face's reaction HfCp(NMe₂)₃ → Hf(NMe₂)₃* + C₅H₅* wasn't searched here."], "whole_molecule": {"held_by": "no bond or hydrogen bond, going by distances", "shortest_distances_Å": {"its H to an inhibitor's H": 2.28}, "height_of_its_Hf_above_the_undisturbed_layer's_highest_heavy_atom_Å": 4.5, "bader_charge_of_the_bound_molecule_e": 0.0, "binding_energy_eV": {"r²SCAN+rVV10": -0.48, "rev-vdW-DF2": -0.42, "optB88-vdW": -0.66, "spread": "0.24 eV (50%)"}, "vibrations": "estimated", "desorption": {"log10_rate_constant_per_second": {"r²SCAN+rVV10": ["at once", "at once", "at once"], "rev-vdW-DF2": ["at once", "at once", "at once"], "optB88-vdW": [12.5, "at once", "at once"]}}}}, "HfO₂": {"note": "These take the layer as given, though r²SCAN+rVV10 doesn't show it to stay at 150 or 250 or 350 °C.", "not_searched": ["The clean face's reaction O–H* + HfCp(NMe₂)₃ → O–Hf(NMe₂)₃* + CpH wasn't searched here.", "The clean face's reaction HfCp(NMe₂)₃ → Hf(C₅H₅)(NMe₂)₂* + NMe₂* wasn't searched here."], "whole_molecule": {"held_by": "no bond or hydrogen bond, going by distances", "shortest_distances_Å": {"its Hf to an inhibitor's H": 3.31}, "height_of_its_Hf_above_the_undisturbed_layer's_highest_heavy_atom_Å": 1.7, "bader_charge_of_the_bound_molecule_e": 0.01, "binding_energy_eV": {"r²SCAN+rVV10": -0.84, "rev-vdW-DF2": -0.75, "optB88-vdW": -1.12, "HSE06-D3(BJ)": -0.84, "ωB97M-V": -1.0, "spread": "0.37 eV (44%)"}, "vibrations": "estimated", "desorption": {"log10_prefactor_per_second_at_250_C": 19.1, "log10_rate_constant_per_second": {"r²SCAN+rVV10": [10.4, 12.1, "at once"], "rev-vdW-DF2": [11.5, 12.9, "at once"], "optB88-vdW": [7.1, 9.4, 10.9], "HSE06-D3(BJ)": [10.4, 12.1, "at once"], "ωB97M-V": [8.6, 10.6, 11.9], "spread": [4.4, 3.5, null]}}}, "fastest_reaction_by_r²SCAN+rVV10_at_250_C": {"equation": "[C₄H₉N]H* + HfCp(NMe₂)₃ → [C₄H₉N]Hf(C₅H₅)(NMe₂)₂* + HNMe₂, where the inhibitor's group is in square brackets", "doubts": ["Its way in between the inhibitors wasn't followed all the way from the gas, and may have a higher point."], "sort": "an attack at the inhibitor's own N–H", "lengths_at_its_top_Å": {"N–H, parting": 1.39, "Hf–N, forming": 2.55}, "reaction_energy_with_the_by_product_in_the_gas_eV": {"r²SCAN+rVV10": 1.0, "rev-vdW-DF2": 1.21, "optB88-vdW": 0.81, "HSE06-D3(BJ)": 1.01, "ωB97M-V": 0.7, "spread": "0.51 eV (51%)"}, "desorption_barrier_of_the_by_product_eV": "The products lie under 0.1 eV higher apart than where the path ended, which may be a strained state.", "vibrations": "estimated", "log10_prefactor_per_second_at_250_C": 9.0}}}, "precursor_on_a_layer_with_one_molecule_missing": {"Cu(111)": {"note": "These take the layer as given, though r²SCAN+rVV10 doesn't show it to stay at 150 or 250 or 350 °C.", "not_searched": ["The clean face's reaction HfCp(NMe₂)₃ → Hf(NMe₂)₃* + C₅H₅* wasn't searched here."], "whole_molecule": {"held_by": "no bond or hydrogen bond, going by distances", "shortest_distances_Å": {"its H to an inhibitor's H": 2.19}, "height_of_its_Hf_above_the_undisturbed_layer's_highest_heavy_atom_Å": 3.4, "bader_charge_of_the_bound_molecule_e": 0.0, "binding_energy_eV": {"r²SCAN+rVV10": -0.56, "rev-vdW-DF2": -0.49, "optB88-vdW": -0.78, "spread": "0.29 eV (52%)"}, "vibrations": "estimated", "desorption": {"log10_rate_constant_per_second": {"r²SCAN+rVV10": ["at once", "at once", "at once"], "rev-vdW-DF2": ["at once", "at once", "at once"], "optB88-vdW": [11.2, 12.7, "at once"]}}}, "fastest_reaction_by_r²SCAN+rVV10_at_250_C": {"equation": "HfCp(NMe₂)₃ → C₁₁H₂₂HfN₃* + H*, by C–H scission", "doubts": ["Its way in between the inhibitors wasn't followed all the way from the gas, and may have a higher point.", "Some of these results are doubtful; see the notes after them."], "sort": "scission of one of its C–H bonds", "lengths_at_its_top_Å": {"C–H, parting": 2.33}, "reaction_energy_eV": {"r²SCAN+rVV10": 1.7, "rev-vdW-DF2": 1.57, "optB88-vdW": 1.1, "spread": "0.60 eV (35%)"}, "vibrations": "estimated", "log10_prefactor_per_second_at_250_C": 12.5, "notes_on_the_results": {"doubts": ["By r²SCAN+rVV10 at 250 °C its H could return within a second, so its rate holds only if that H is carried off.", "Its saddle wasn't followed down to the reactants and the products.", "Its product has a HfC₁₁H₂₂N₃ with no bond to the face or the layer. Whether that would stay wasn't calculated.", "The search drew one of the face's own Cu atoms 2.1 Å up, and the energies include that. No barrier to that was calculated.", "The search drew one of the face's own Cu atoms 2.1 Å up in the products, and the energies include that. No barrier to that was calculated."]}}}, "HfO₂": {"note": "These take the layer as given, though r²SCAN+rVV10 doesn't show it to stay at 150 or 250 or 350 °C.", "not_searched": ["The clean face's reaction O–H* + HfCp(NMe₂)₃ → O–Hf(NMe₂)₃* + CpH wasn't searched here.", "The clean face's reaction HfCp(NMe₂)₃ → Hf(C₅H₅)(NMe₂)₂* + NMe₂* wasn't searched here."], "whole_molecule": {"held_by": "no bond or hydrogen bond, going by distances", "shortest_distances_Å": {"its H to an inhibitor's H": 2.19}, "height_of_its_Hf_above_the_undisturbed_layer's_highest_heavy_atom_Å": 1.8, "bader_charge_of_the_bound_molecule_e": 0.01, "binding_energy_eV": {"r²SCAN+rVV10": -0.81, "rev-vdW-DF2": -0.72, "optB88-vdW": -1.08, "HSE06-D3(BJ)": -0.85, "ωB97M-V": -0.94, "spread": "0.36 eV (44%)"}, "vibrations": "estimated", "desorption": {"log10_prefactor_per_second_at_250_C": 19.1, "log10_rate_constant_per_second": {"r²SCAN+rVV10": [10.7, 12.4, "at once"], "rev-vdW-DF2": [11.8, "at once", "at once"], "optB88-vdW": [7.6, 9.8, 11.3], "HSE06-D3(BJ)": [10.3, 12.0, 13.1], "ωB97M-V": [9.3, 11.2, 12.4], "spread": [4.2, null, null]}}}}}, "comparison": {"about": "These are calculated steps on ideal slabs, and no forecast of whether or where a film grows, even where the methods agree. A rule that we built on such steps called 22 of 50 published cases of selective deposition rightly (44%), where always saying “no selectivity” gets 25. What follows comes from the same states as the rates above. The precursor's uptake is how often an empty site gains it for at least a second. Where the bound molecule stays that long, every collision is assumed to count, less any that a calculated saddle before that state turns back. Otherwise it's the collisions times the chance of its likeliest reaction that leaves its central atom there. It has a range where a product can fall back or carry that atom off, or where the whole molecule, if it ignored its neighbours, would fill most sites but leaves within a second, as the further step that uses that state up takes a second or no time. Where r²SCAN+rVV10 has a by-product leave within that second, its calculated exit is the further step, and gives no range. By our own criterion the inhibitor stays where a lone molecule takes the layer's form within 100 s at 100 Pa, and then can't return to the gas within a second. A form that loses an H to a metal, or an acidic one to a bare metallic nitride's N or a metal's adsorbed O (whose hop to the metal is assumed), stays instead unless it's over 0.2 eV uphill in free energy, with that H adsorbed or gone as H₂ at 0.1 Pa, and always where we lack the H's energy. The layer is then taken to be complete, unless heat removes one of its molecules, or takes one over the top of a scission on a metal (other than a β hydrogen's), within a second, which may only thin it, and the precursor then has no rate. Nor has it where a form that wouldn't last crosses such a top, or loses one of two fragments other than H, sooner than it returns to the gas. Otherwise, where no form stays the surface is taken to be clean, though a few molecules may still break there, and where only another form does, whose layer wasn't calculated, the precursor has no rate. A layer is full by our own cut-off on what a further molecule gains, and a missing molecule's site is as it was before the inhibitor came. Further bonds, cross-links and reactions of a molecule's leftover ligands are left out, and only a few sorts of loss were searched. A form that has given off a by-product is assumed not to return, though on a hydroxylated oxide it might, by taking a neighbouring OH's proton.", "the_inhibitor's_fate": {"Cu(111)": {"r²SCAN+rVV10": ["reacts too slowly to stay", "thins or decomposes", "doesn't stay"], "rev-vdW-DF2": ["doesn't stay", "doesn't stay", "doesn't stay"], "optB88-vdW": ["reacts too slowly to stay", "doesn't stay", "doesn't stay"]}, "HfO₂": {"r²SCAN+rVV10": ["reacts too slowly to stay", "thins or decomposes", "thins or decomposes"], "rev-vdW-DF2": ["has no known fate (its layer's energies and a lone molecule's disagree)", "thins or decomposes", "thins or decomposes"], "optB88-vdW": ["reacts too slowly to stay", "thins or decomposes", "thins or decomposes"], "HSE06-D3(BJ)": ["reacts too slowly to stay", "thins or decomposes", "thins or decomposes"], "ωB97M-V": ["reacts too slowly to stay", "thins or decomposes", "thins or decomposes"]}}, "log10_of_the_precursor's_uptake_on_Cu(111)_over_that_on_HfO₂": {"without the inhibitor": {"r²SCAN+rVV10": [0.0, -0.1, -0.8], "rev-vdW-DF2": [-1.6, -2.5, -2.8], "optB88-vdW": [-0.1, -0.8, -1.6], "spread": [1.6, 2.4, 2.0]}}, "at_250_C": {"the inhibitor": "By r²SCAN+rVV10, on Cu(111) the inhibitor thins or decomposes, and on HfO₂ it thins or decomposes. On Cu(111) the layer's form lasts only if the H that it loses is carried off. On Cu(111) heat removes a better-held molecule of the layer in about 10^-4 s (C₄H₁₀N* → C₄H₉N + H*, +1.6 eV). What that leaves can differ from the calculated gap. On Cu(111) H₂O removes a better-held molecule of the layer in very roughly 10^1 s (C₄H₁₀N* + H₂O → BuNH₂ + OH*, +0.3 eV). What that leaves can differ from the calculated gap. On HfO₂ heat removes a better-held molecule of the layer in about 10^-7 s (C₄H₁₀N* + H* → BuNH₂, +1.1 eV). What that leaves can differ from the calculated gap. On HfO₂ H₂O removes a better-held molecule of the layer in very roughly 10^0 s (C₄H₁₀N* + H₂O → BuNH₂ + OH*, -0.1 eV). What that leaves can differ from the calculated gap. By rev-vdW-DF2 and optB88-vdW, on Cu(111) it doesn't stay.", "without the inhibitor": "By r²SCAN+rVV10, on Cu(111) the precursor is taken up by reacting (HfCp(NMe₂)₃ → C₁₁H₂₂HfN₃* + H*, by C–H scission), at about 10^4 s⁻¹. On Cu(111) that holds only if the H that it loses doesn't return, which is unlikely unless it reacts further, as the step is uphill in free energy even with that H gone as H₂. On HfO₂ the precursor is taken up by reacting (O–H* + HfCp(NMe₂)₃ → O–Hf(C₅H₅)(NMe₂)₂* + HNMe₂), at about 10^4 s⁻¹. Its calculated uptake is within tenfold on the two by r²SCAN+rVV10 and optB88-vdW, but at least tenfold faster on HfO₂ by rev-vdW-DF2. It's over 1 s⁻¹ on both by all 3 methods."}}, "run_times": {"about": "Measured hours of all the calculations that this pair draws on, most of which other records share. A card is a GPU.", "programs": ["dft", "dft", "PET-MAD-S 1.6.0", "dft-python", "simple-dftd3 1.7"], "r²SCAN+rVV10": {"core_hours": 3202.65, "card_hours": 0.13}, "rev-vdW-DF2": {"core_hours": 362.15}, "optB88-vdW": {"core_hours": 414.92}, "HSE06-D3(BJ)": {"core_hours": 121.12, "card_hours": 0.14}, "ωB97M-V": {"core_hours": 474.65, "card_hours": 0.34}, "searches, and other runs": {"core_hours": 1401.35, "card_hours": 0.44}}}